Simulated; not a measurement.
{"material": "amorphous SiO₂/largely crystalline HfO₂ with an oxide layer of 75% Tl and 25% Al", "family": "dipole layers between amorphous silica and largely crystalline hafnia", "design": {"dopant": "Al", "codopant": "Tl", "share": 75}, "added_cations_1e14_per_cm2": {"Al": 1.81, "Tl": 5.44}, "method": "Learned potentials made this structure. NEP89 quenched the two films, and PET-MAD relaxed them, and then, with every mass set to 25 u, melted the middle of the stack at 5000 K, held it at 3200 K for 4.5 ps, cooled it to 1400 K in 9 ps and then to 100 K, and relaxed it. r²SCAN at 500 eV (PAW, Γ point, dipole correction) then relaxed it for up to 12 steps, towards 0.12 eV/Å. Atoms tagged 0 stayed where the potentials put them, and those tagged 2 moved as one body. The undoped stacks' and crystalline oxides' values were calculated beforehand in the DFT code, with the same PAW files. A threshold shift is the vacuum step of a blank, which is the same stack with a layer of HfO₂, less this stack's.", "check_against_measurements": "This method missed its check: for six elements, differences between mean shifts were 0.32 V off, where 0.25 was allowed and predicting no change gives 0.44. That supports a large change's direction, and not its size. The other quantities are unchecked. Measured with Al alone, in other stacks: +40 mV for each 10¹⁴/cm² (Suarez-Segovia et al., IEEE Electron Device Letters), and +0.12 V for 0.56 nm of its oxide (Zheng et al., IEEE Transactions on Electron Devices, 2022). No measured shift was compared for Tl.", "limits": "There is no silicon channel, gate metal or fixed charge, and the layer was put at the interface by hand. The potentials have no explicit long-range electrostatics. PET-MAD's energies favour large dipoles more than r²SCAN's do, so it probably exaggerates differences between layers. The slab's free faces can set its gap. The melt's height is fixed by an assumed volume for each oxide, which the added thickness mostly repeats.", "note": "This is one small glass. Its step scatters from glass to glass by 0.6 to 1.2 V, depending on the layer, so only the mean of many is a prediction. A state's shares are as the DFT code divides it among the atoms, and another division would give other shares.", "zero_of_the_shifts": "The blank only adds HfO₂ to HfO₂, which should shift nothing, yet its vacuum step lies 0.26 ± 0.05 V from that of the stack with no layer, for an unknown cause. So the zero of these shifts is unsure by about that much, and those from the blank were mostly more negative than the measured ones.", "threshold_shift_of_all_cells_V": {"mean": -1.077, "standard_error": 0.091, "cells": 123, "mean_from_the_stack_with_no_layer": -0.815}, "r2SCAN": {"vacuum_step_hafnia_less_silica_eV": 0.201, "slab_gap_eV": 2.737, "highest_filled_state_shares": {"O": 0.65, "Si": 0.0, "Hf": 0.03, "Tl": 0.32, "Al": 0.0}, "lowest_empty_state_shares": {"O": 0.53, "Si": 0.44, "Hf": 0.0, "Tl": 0.02, "Al": 0.0}, "threshold_shift_V": -2.2, "largest_force_left_eV_per_angstrom": 0.077, "dopants": {"Al": {"effective_coordination_number": 3.95, "oxygen_bond_angstrom": 1.764, "share_of_its_oxygens_on_Si": 0.29, "share_of_its_oxygens_on_Hf": 0.57}, "Tl": {"effective_coordination_number": 3.33, "oxygen_bond_angstrom": 2.627, "share_of_its_oxygens_on_Si": 0.24, "share_of_its_oxygens_on_Hf": 0.71}}, "Si_O_Si_bridges": 47, "oxygens_on_one_Si": 2, "O_O_bonds": 0}, "HSE06_on_that_structure": {"vacuum_step_hafnia_less_silica_eV": 0.205, "slab_gap_eV": 3.396}, "structure_from_the_learned_potentials": {"cell_angstrom": [10.5, 10.5, 29.0], "elements": "O O O O Si O O Si O O O Si O O Si O O Si O O O O O O O O O O Si O Si O Si O O Si O Si O O O O Si O Si O O Si O O Si Si Si O O Si O O O O O Si Si O Si Si O Si Si Si O O O O O O O O O O O Hf Hf O Hf Hf O O O O O O O O O O O O O Hf O Hf O Hf O O O Hf O O O O Hf O O O O O Hf O Hf O Hf Hf Hf Hf Hf Hf Hf Hf O O O Hf Hf O O Hf O O O Hf O Hf O O O Tl O O Tl Tl Tl Tl Tl Al Al O", "tags": "10111101010011110011001101001001100010001001010101010111000000010100100111211111222121211122212122222212121112221111221211211111212212222222111211111111111111", "positions_angstrom": [[1.559, 2.144, 9.736], [8.316, 8.392, 5.461], [3.45, 3.838, 11.376], [0.296, 10.266, 12.39], [2.157, 2.75, 11.159], [8.686, 4.434, 12.136], [6.318, 6.711, 5.282], [3.901, 0.418, 12.197], [1.421, 1.264, 5.536], [4.846, 8.686, 9.975], [6.534, 1.057, 5.961], [5.37, 5.598, 5.974], [3.802, 9.317, 12.086], [4.512, 5.021, 9.421], [8.372, 8.512, 11.387], [0.816, 3.458, 11.834], [9.181, 1.003, 5.602], [1.27, 0.757, 8.833], [8.223, 9.839, 12.322], [9.244, 1.797, 11.665], [0.269, 9.429, 5.737], [5.67, 9.144, 5.769], [7.67, 7.177, 12.042], [3.126, 7.244, 9.321], [2.613, 5.385, 7.577], [6.19, 5.03, 11.407], [7.86, 4.992, 8.138], [8.038, 2.604, 7.319], [4.532, 5.099, 11.018], [3.978, 0.631, 5.737], [2.709, 4.539, 6.193], [8.693, 6.005, 10.139], [3.503, 7.946, 10.883], [3.137, 3.019, 6.49], [5.168, 0.045, 8.034], [8.206, 8.943, 8.361], [1.048, 10.023, 9.824], [0.126, 0.5, 6.12], [1.202, 4.577, 5.6], [2.591, 0.856, 7.906], [2.608, 1.371, 11.894], [9.595, 8.329, 7.782], [6.825, 8.054, 6.043], [4.068, 6.554, 11.614], [2.78, 1.459, 6.405], [4.828, 0.764, 10.701], [8.992, 4.563, 5.799], [7.75, 5.636, 11.44], [10.44, 6.802, 5.808], [4.471, 0.992, 13.57], [10.389, 5.257, 6.281], [0.727, 9.19, 11.204], [3.793, 6.082, 8.418], [9.929, 8.24, 11.095], [9.57, 3.611, 9.826], [9.34, 0.509, 12.702], [3.939, 5.173, 5.305], [8.042, 10.459, 7.795], [7.034, 8.044, 7.672], [0.086, 0.824, 7.732], [4.993, 6.322, 7.374], [9.786, 8.22, 6.167], [7.77, 4.099, 6.788], [7.796, 8.972, 9.921], [9.235, 4.966, 9.008], [5.002, 10.174, 9.562], [6.305, 4.276, 6.13], [5.329, 0.082, 6.411], [9.727, 3.332, 11.414], [7.97, 1.132, 6.684], [10.423, 5.112, 7.916], [1.909, 8.125, 11.336], [4.848, 5.166, 18.021], [2.067, 3.436, 19.748], [5.852, 6.994, 23.664], [10.035, 6.975, 20.101], [4.775, 3.507, 20.04], [7.275, 3.27, 19.321], [2.332, 8.781, 17.928], [7.585, 5.374, 17.997], [8.614, 1.743, 21.902], [1.894, 8.74, 23.29], [4.48, 10.491, 22.191], [4.844, 1.727, 18.115], [9.728, 3.493, 22.191], [6.151, 5.21, 19.544], [5.892, 5.237, 21.708], [10.113, 5.333, 18.033], [8.033, 0.303, 16.587], [7.305, 6.941, 19.971], [8.294, 6.989, 23.716], [3.042, 10.49, 23.715], [3.365, 5.241, 21.902], [3.767, 3.102, 16.032], [0.601, 6.992, 23.662], [2.22, 1.709, 17.939], [5.852, 3.49, 23.666], [0.644, 8.739, 21.705], [3.042, 3.49, 23.718], [1.894, 5.24, 23.29], [8.293, 10.49, 23.714], [7.146, 8.739, 23.291], [9.873, 1.686, 18.166], [1.894, 1.738, 23.29], [2.04, 10.5, 19.762], [0.642, 5.241, 21.704], [10.027, 10.429, 20.066], [0.982, 8.743, 19.565], [4.79, 6.955, 19.963], [3.365, 1.742, 21.902], [8.616, 8.74, 21.901], [8.614, 5.242, 21.9], [8.765, 6.963, 18.553], [8.637, 3.127, 16.251], [2.042, 6.965, 19.682], [7.564, 8.545, 18.056], [8.293, 3.492, 23.718], [5.892, 1.732, 21.708], [3.507, 6.986, 18.143], [0.642, 1.732, 21.706], [3.516, 3.417, 18.198], [4.747, 10.439, 20.042], [7.145, 1.739, 23.292], [6.138, 8.683, 19.582], [3.529, 10.475, 18.241], [0.983, 5.187, 19.559], [0.863, 1.72, 19.573], [8.888, 3.664, 18.113], [4.479, 3.492, 22.194], [6.038, 1.716, 19.666], [3.042, 6.99, 23.716], [5.893, 8.738, 21.708], [3.901, 0.178, 16.185], [9.73, 10.491, 22.189], [7.145, 5.24, 23.292], [3.365, 8.74, 21.901], [0.602, 3.492, 23.66], [4.48, 6.992, 22.191], [5.852, 10.492, 23.664], [0.601, 10.491, 23.662], [2.324, 5.137, 17.913], [8.832, 10.29, 18.288], [10.08, 8.649, 18.076], [9.73, 6.991, 22.189], [7.264, 0.096, 19.538], [3.558, 6.906, 16.139], [6.301, 1.959, 15.16], [6.487, 2.432, 12.753], [9.003, 1.107, 14.131], [10.024, 3.546, 20.002], [1.976, 5.243, 15.416], [6.176, 9.025, 15.794], [2.42, 8.835, 15.18], [5.644, 5.085, 15.669], [1.137, 1.8, 15.703], [7.99, 1.674, 15.534], [4.588, 1.61, 15.384], [4.855, 8.733, 18.05]]}, "structure_after_r2SCAN": {"cell_angstrom": [10.5, 10.5, 29.0], "elements": "O O O O Si O O Si O O O Si O O Si O O Si O O O O O O O O O O Si O Si O Si O O Si O Si O O O O Si O Si O O Si O O Si Si Si O O Si O O O O O Si Si O Si Si O Si Si Si O O O O O O O O O O O Hf Hf O Hf Hf O O O O O O O O O O O O O Hf O Hf O Hf O O O Hf O O O O Hf O O O O O Hf O Hf O Hf Hf Hf Hf Hf Hf Hf Hf O O O Hf Hf O O Hf O O O Hf O Hf O O O Tl O O Tl Tl Tl Tl Tl Al Al O", "tags": "10111101010011110011001101001001100010001001010101010111000000010100100111211111222121211122212122222212121112221111221211211111212212222222111211111111111111", "positions_angstrom": [[1.584, 2.051, 9.827], [8.316, 8.392, 5.461], [3.516, 3.814, 11.36], [0.517, 10.178, 12.128], [2.242, 2.712, 11.216], [8.765, 4.417, 12.136], [6.318, 6.711, 5.282], [4.023, 0.325, 12.156], [1.421, 1.264, 5.536], [4.949, 8.605, 9.939], [6.534, 1.057, 5.961], [5.37, 5.598, 5.974], [3.744, 9.261, 11.93], [4.515, 5.01, 9.402], [8.451, 8.465, 11.344], [0.892, 3.437, 11.839], [9.181, 1.003, 5.602], [1.27, 0.757, 8.833], [8.415, 9.798, 12.27], [9.353, 1.764, 11.677], [0.269, 9.429, 5.737], [5.67, 9.144, 5.769], [7.75, 7.151, 12.049], [3.161, 7.27, 9.269], [2.613, 5.385, 7.577], [6.254, 4.989, 11.379], [7.86, 4.992, 8.138], [8.038, 2.604, 7.319], [4.6, 5.06, 11.001], [3.978, 0.631, 5.737], [2.709, 4.539, 6.193], [8.698, 5.992, 10.134], [3.55, 7.89, 10.84], [3.137, 3.019, 6.49], [5.168, 0.045, 8.034], [8.206, 8.943, 8.361], [1.163, 9.884, 9.648], [0.126, 0.5, 6.12], [1.202, 4.577, 5.6], [2.591, 0.856, 7.906], [2.794, 1.393, 11.987], [9.595, 8.329, 7.782], [6.825, 8.054, 6.043], [4.151, 6.521, 11.573], [2.78, 1.459, 6.405], [4.94, 0.686, 10.697], [8.992, 4.563, 5.799], [7.798, 5.602, 11.455], [10.44, 6.802, 5.808], [4.74, 0.653, 13.529], [10.389, 5.257, 6.281], [0.823, 9.033, 11.012], [3.793, 6.082, 8.418], [9.969, 8.164, 10.919], [9.612, 3.615, 9.828], [9.624, 0.393, 12.581], [3.939, 5.173, 5.305], [8.042, 10.459, 7.795], [7.034, 8.044, 7.672], [0.086, 0.824, 7.732], [4.993, 6.322, 7.374], [9.786, 8.22, 6.167], [7.77, 4.099, 6.788], [7.798, 8.964, 9.916], [9.235, 4.966, 9.008], [5.1, 10.097, 9.554], [6.305, 4.276, 6.13], [5.329, 0.082, 6.411], [9.803, 3.312, 11.417], [7.97, 1.132, 6.684], [10.423, 5.112, 7.916], [1.934, 7.932, 11.248], [5.81, 4.212, 17.925], [3.021, 2.478, 19.658], [6.854, 6.016, 23.541], [11.024, 6.02, 19.968], [5.738, 2.534, 19.917], [8.233, 2.338, 19.307], [3.28, 7.809, 17.802], [8.526, 4.448, 17.933], [9.617, 0.765, 21.778], [2.897, 7.762, 23.167], [5.483, 9.513, 22.068], [5.796, 0.762, 17.97], [10.731, 2.515, 22.068], [7.121, 4.272, 19.452], [6.895, 4.259, 21.585], [11.061, 4.366, 17.925], [8.927, -0.607, 16.419], [8.29, 6.021, 19.872], [9.296, 6.011, 23.593], [4.045, 9.512, 23.591], [4.368, 4.263, 21.779], [4.594, 2.275, 16.016], [1.604, 6.014, 23.539], [3.164, 0.753, 17.85], [6.854, 2.512, 23.542], [1.647, 7.761, 21.582], [4.045, 2.512, 23.595], [2.896, 4.262, 23.167], [9.296, 9.512, 23.591], [8.149, 7.761, 23.168], [10.838, 0.749, 17.983], [2.897, 0.76, 23.167], [3.013, 9.526, 19.65], [1.645, 4.263, 21.581], [10.987, 9.471, 19.9], [1.935, 7.782, 19.437], [5.773, 6.002, 19.828], [4.368, 0.764, 21.778], [9.619, 7.762, 21.778], [9.616, 4.263, 21.777], [9.725, 6.023, 18.442], [9.178, 2.257, 16.318], [3.021, 6.013, 19.578], [8.52, 7.597, 17.912], [9.296, 2.514, 23.594], [6.895, 0.754, 21.585], [4.471, 6.03, 18.06], [1.644, 0.754, 21.583], [4.457, 2.47, 18.133], [5.731, 9.485, 19.912], [8.148, 0.761, 23.169], [7.113, 7.747, 19.452], [4.468, 9.521, 18.135], [1.94, 4.237, 19.451], [1.817, 0.757, 19.452], [9.794, 2.733, 18.08], [5.482, 2.514, 22.071], [6.986, 0.762, 19.544], [4.045, 6.012, 23.592], [6.896, 7.76, 21.584], [4.691, -0.768, 16.052], [10.733, 9.513, 22.066], [8.148, 4.262, 23.169], [4.368, 7.762, 21.778], [1.605, 2.514, 23.537], [5.483, 6.014, 22.068], [6.855, 9.514, 23.54], [1.604, 9.513, 23.539], [3.278, 4.194, 17.832], [9.78, 9.342, 18.112], [11.038, 7.702, 17.924], [10.733, 6.013, 22.066], [8.236, -0.833, 19.362], [4.519, 5.911, 16.036], [6.947, 0.924, 15.006], [6.719, 2.251, 12.966], [9.646, 0.796, 14.089], [11.0, 2.555, 19.891], [2.912, 4.185, 15.372], [7.065, 8.202, 15.665], [3.231, 7.824, 15.181], [6.541, 4.327, 15.643], [1.767, 0.782, 15.686], [8.61, 0.845, 15.515], [5.233, 0.751, 15.332], [5.81, 7.79, 17.924]]}, "run_times": ["melt and quench of 2 cells with the learned potential PET-MAD, 64 runs (158 atoms): 2,006 to 5,754 s each on 4 vCPUs (AMD EPYC, Intel Xeon).", "r²SCAN relaxation, 123 runs (158 atoms): 98 to 1,261 s each on 16 vCPUs (AMD EPYC, Intel Xeon).", "HSE06 single point, 4 runs (158 atoms): 378 to 661 s each on 16 vCPUs (AMD EPYC, Intel Xeon)."]}